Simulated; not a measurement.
{"formula": "La8CoNiRh2", "space_group": "Cmmm", "property": "plasma frequency and Fermi velocity", "method": {"name": "r²SCAN", "program": "The DFT code and BoltzTraP2 26.3.1", "known_error": "In our tests on 28 metals, its plasma frequencies missed the measured ones by 13% in the median and were mostly too high, most of all in the magnets Fe and FeSn, at 1.7 and 2.6 times the measured."}, "notes": ["BoltzTraP2 interpolated the bands from 2896 irreducible k-points. The sums over the Fermi surface are at 300 K, without spin–orbit coupling. The plasma frequency is Drude's, unscreened. All electrons are taken to have one mean free path λ, which isn't calculated. Correlations that make electrons heavier are left out.", "The remaining notes are on the crystal's structure and ground state.", "r²SCAN puts the magnetic metals Cr, Fe and Co too low in energy beside many of their compounds, so one that has been made can seem unstable, most of all where that element is among its competing phases."], "values": {"plasma_frequency_eV": 2.62, "rms_fermi_velocity_1e5_m_per_s": 3.24, "resistivity_times_mean_free_path_1e-16_ohm_m2": 24.7, "lowest_plasma_frequency_eV": 2.29, "highest_plasma_frequency_eV": 2.96, "resistivity_times_mean_free_path_along_best_axis_1e-16_ohm_m2": 20.4, "resistivity_times_mean_free_path_along_worst_axis_1e-16_ohm_m2": 30.7}, "structure": {"cell": {"a": 9.486, "b": 9.805, "c": 8.366}, "sites": [["La", "4i", 0, 0.3069, 0], ["La", "4j", 0, 0.3094, 0.5], ["La", "8o", 0.1844, 0, 0.243], ["Co", "2a", 0, 0, 0], ["Ni", "2d", 0, 0, 0.5], ["Rh", "4l", 0, 0.5, 0.2506]], "relaxed_in": "r²SCAN", "starting_structure": "a calculated one from the Alexandria database"}, "ground_state": {"method": "r²SCAN", "program": "dft", "energy_above_hull_meV_per_atom": 66, "magnetic_order": "none"}, "notes_on_the_results": {"notes": ["The plasma frequency is 2.96 eV along a, 2.56 along c and 2.29 along b, with a root mean square of 2.62. On their own k-mesh, these sums have 0.81 states per eV and atom at the Fermi level.", "The resistivity times λ is 20.4 × 10⁻¹⁶ Ω m² along a, 25.1 along c and 30.7 along b, with a harmonic mean of 24.7.", "The remaining notes are on the crystal's structure and ground state.", "The crystal's relaxation began in space group P2/m with 12 atoms in the primitive cell, and ended within 0.03 Å of the higher symmetry of space group Cmmm."]}, "run_times": {"this_property": ["r²SCAN single point with band energies, 12 runs (12 atoms, 120 k-points): from 24 s (bands at 320 k-points) to 99 s (bands at 965 k-points) on 16 vCPUs, summing to 8.3 min.", "BoltzTraP2, band interpolation and Boltzmann transport, 5 runs (12 atoms, 9 bands): from 3 s (65 irreducible k-points) to 45 s (2,896 irreducible k-points) on 4 vCPUs (AMD EPYC), summing to 60 s.", "Together these used 2.3 vCPU-hours."]}}